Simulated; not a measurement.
{"formula": "SrLaCu2O5", "space_group": "P4/mmm", "property": "magnetic ground state among collinear orders", "method": {"name": "r²SCAN", "program": "dft", "known_error": "On oxides and halides that come out as metals without a U in our tests, it told rightly whether a magnet has a net moment or is an antiferromagnet in 25 of 44, and gave moments to 32 of 38 that have no magnetic order. Its competing phases and elements may have used any of our builds. Put on one zero, their energies agreed within 0.13 meV per atom in nine of ten, but about one magnetic run in fifty ended in another state."}, "notes": ["The moments are spins alone, and a site's is that within a sphere whose radius is about 0.4 of its atom's shortest bond.", "A label such as O1 counts that element's sites, in the structure's order.", "Without a U, r²SCAN can turn an insulating oxide or halide with moments into a metal.", "r²SCAN can give a metal moments that are too large, or that the real one lacks, and can choose the wrong order."], "caution": "Some of these results are doubtful; see the notes after them.", "values": {"magnetic_order": "antiferromagnetic", "kind_of_order_is_decided_in_this_method": true, "net_moment_μB_per_formula_unit": 0.0, "site_moments_μB": {"Cu": [0.63, -0.63], "O1": [0.28, -0.28]}, "list_of_orders": [{"order": "the ground state's order (spins opposed in all of the Cu–Cu pairs at 3.70 Å, all at 3.87 Å and none at 3.90 Å)", "energy_meV_per_magnetic_atom": -70}, {"order": "spins opposed in none of the Cu–Cu pairs at 3.70 Å, all at 3.87 Å and none at 3.90 Å", "energy_meV_per_magnetic_atom": -68}, {"order": "spins opposed in all of the Cu–Cu pairs at 3.70 Å, half at 3.87 Å and none at 3.90 Å (0.3 μB on Cu)", "energy_meV_per_magnetic_atom": -19.6}, {"order": "spins opposed in none of the Cu–Cu pairs at 3.70 Å, half at 3.87 Å and none at 3.90 Å (0.3 μB on Cu)", "energy_meV_per_magnetic_atom": -12.4}, {"order": "parallel spins (0.3 μB on Cu)", "energy_meV_per_magnetic_atom": 0}, {"order": "spins opposed in none of the Cu–Cu pairs at 3.70 Å, all at 3.87 Å and all at 3.90 Å (0.5 μB on Cu)", "energy_meV_per_magnetic_atom": 7.5}]}, "structure": {"cell": {"a": 3.88, "c": 7.574}, "sites": [["Sr", "1a", 0, 0, 0], ["La", "1b", 0, 0, 0.5], ["Cu", "2h", 0.5, 0.5, 0.2565], ["O", "1c", 0.5, 0.5, 0], ["O", "4i", 0, 0.5, 0.291]], "relaxed_in": "r²SCAN", "starting_structure": "a calculated one from the Alexandria database"}, "ground_state": {"method": "r²SCAN", "program": "dft", "energy_above_hull_meV_per_atom": 52}, "notes_on_the_results": {"notes": ["By their coarse meshes of k-points, the list's energies can be several meV off.", "Spins are opposed in all of the Cu–Cu pairs at 3.69 Å and in 4/5 at 3.88 Å. The spins form (111) layers 1.3 Å apart, two up and two down. The pairs that O bridges at over 140° are Cu–O–Cu at 3.88 Å (165 to 180°), 4/5 opposed.", "This is the lowest state found from 13 collinear starts. The list's distances and energies, per Cu, are from rougher runs with fewer k-points, on the structure relaxed from parallel spins. With the two compared states relaxed and with the full k-points, this state lies 72 meV per Cu below parallel spins. The list leaves out further states, from +1.3 up."]}}